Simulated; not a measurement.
{"formula": "LaYO3", "space_group": "C2", "property": "second-order optical susceptibility", "method": {"name": "r²SCAN perturbation theory to third order, for the electrons at low frequency with the ions held", "program": "The DFT code, with our own scripts for the figures over directions", "known_error": "In our tests on 17 crystals with gaps over 1.5 eV in r²SCAN, a main entry was typically 15% from the one measured with infrared light and at worst 3 times it, in NaNO₂, and small entries were far rougher."}, "notes": ["The response has local fields but no excitons, and keeps r²SCAN's own gap, which is about 3.8 eV on its k-mesh, though a mesh can miss the band edges.", "d is half of χ⁽²⁾, in Voigt's notation with x along a, y along b and z normal to both. Symmetry, and Kleinman's at low frequency, gives the entries that aren't listed, and all change sign in the inverted crystal.", "A powder's d is Kurtz and Perry's root mean square over orientations, which ignores phase matching. The largest d is a size, without its sign.", "Miller's ratio is the powder's d over the cube of the mean linear susceptibility.", "The remaining notes are on the crystal's structure and ground state.", "The gap in r²SCAN is typically 20 to 30% too narrow, by our tests."], "caution": "The crystal's structure or ground state is in some doubt; see the notes after the results.", "values": {"powder_d_pm_per_V": 0.42, "largest_d_with_pump_and_harmonic_polarised_alike_pm_per_V": 0.71, "light_polarised_for_that_d": "at θ = 90° from z and φ = 147° from x", "d_pm_per_V": {"d16": -0.65, "d23": 0.25, "d22": 0.19, "d14": 0.0}, "refractive_indices_for_light_polarised": {"at θ = 38° from z and φ = 180° from x": 1.974, "along b": 1.975, "at θ = 52° from z and φ = 0° from x": 1.979}, "miller_ratio_pm_per_V": 0.017}, "structure": {"cell": {"a": 15.567, "b": 10.954, "c": 11.018, "beta": 134.92}, "sites": [["La", "2a", 0, 0, 0], ["La", "2a", 0, 0.4953, 0], ["La", "4c", 0.0269, 0.7777, 0.7741], ["La", "4c", 0.0336, 0.278, 0.2872], ["La", "4c", 0.2481, 0.0284, 0.9665], ["Y", "2b", 0, 0.0614, 0.5], ["Y", "2b", 0, 0.559, 0.5], ["Y", "4c", 0.2437, 0.7788, 0.7382], ["Y", "4c", 0.2484, 0.2778, 0.7458], ["Y", "4c", 0.2487, 0.5279, 0.5343], ["O", "4c", 0.1081, 0.9092, 0.6978], ["O", "4c", 0.1137, 0.411, 0.5221], ["O", "4c", 0.1156, 0.6517, 0.0206], ["O", "4c", 0.1182, 0.1801, 0.7449], ["O", "4c", 0.1216, 0.1498, 0.2201], ["O", "4c", 0.122, 0.6713, 0.4853], ["O", "4c", 0.1276, 0.3681, 0.995], ["O", "4c", 0.1301, 0.8788, 0.2712], ["O", "4c", 0.1473, 0.6387, 0.769], ["O", "4c", 0.1534, 0.1329, 0.5233], ["O", "4c", 0.1536, 0.9119, 0.0278], ["O", "4c", 0.1591, 0.4181, 0.2934]], "relaxed_in": "r²SCAN", "starting_structure": "a guess, made by putting other elements into another crystal's structure, and relaxing or resizing it with learned potentials"}, "ground_state": {"method": "r²SCAN", "program": "dft", "energy_above_hull_meV_per_atom": 29, "magnetic_order": "none"}, "notes_on_the_results": {"notes": ["The remaining notes are on the crystal's structure and ground state.", "Another structure of this formula, one from the Materials Project in space group Pnma, lies 13 meV per atom below the crystal."]}, "run_times": {"this_property": ["r²SCAN DFPT Raman tensors and χ⁽²⁾ with their ground state (40 atoms, 2×2×2 k-mesh, further k-points of its own for the field's response): 3.0 min on 16 vCPUs (AMD EPYC)."]}}